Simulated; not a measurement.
{"material": "amorphous Hf₇₉Mg₁₆La₅ oxide", "nominal_atomic_percent": {"Hf": 28.06, "La": 1.78, "Mg": 5.68, "O": 64.48}, "how_its_cells_were_made": "The learned potential PET-MAD-S 1.6 cooled 6 melts of about 100 atoms (starting temperature 4200 to 4500 K) at 93 to 280 K/ps, with its pressure corrected to DFT's, to 45% of their starting temperature, and then to 300 K in a few ps. VASP, in r²SCAN+rVV10 without spin, then relaxed each glass's atoms and volume at 0 K. Springs kept the hot anions from pairing. So fast a quench leaves more disorder than a real glass has, and the composition may really crystallise or unmix.", "cell": "Number 6 of 6. One cell's values scatter about the glass's.", "atoms_in_the_cell": {"Hf": 28, "La": 2, "Mg": 6, "O": 65}, "structure": {"method": "A learned potential's quench, last relaxed in r²SCAN+rVV10 by our DFT code.", "cubic_cell_side_angstrom": 10.847, "positions_angstrom": {"Hf": [[9.72, 8.24, 9.02], [6.83, 10.45, 9.83], [4.54, 8.74, 7.47], [7.79, 4.64, 3.43], [9.21, 7.55, 3.9], [10.59, 4.75, 5.64], [4.4, 7.85, 0.16], [2.05, 10.52, 9.5], [9.7, 0.69, 9.45], [2.83, 2.45, 4.46], [7.45, 6.64, 0.22], [4.63, 5.33, 8.26], [10.11, 9.27, 1.27], [1.29, 4.82, 9.25], [1.54, 7.52, 7.3], [10.39, 5.24, 1.74], [6.09, 0.39, 4.84], [8.93, 1.61, 1.67], [9.66, 10.09, 6.16], [4.25, 8.46, 4.39], [7.37, 6.83, 6.47], [0.87, 10.56, 3.74], [6.69, 9.69, 2.02], [9.12, 5.08, 8.63], [8.12, 2.26, 6.52], [3.39, 2.55, 9.92], [0.78, 2.12, 6.92], [5.86, 2.19, 1.99]], "La": [[3.42, 0.0, 1.73], [3.75, 4.97, 1.87]], "Mg": [[5.5, 3.89, 5.72], [1.89, 7.7, 2.38], [4.34, 0.94, 7.14], [7.01, 3.15, 9.74], [1.18, 2.58, 1.2], [2.9, 5.59, 5.17]], "O": [[2.6, 6.14, 8.49], [10.24, 1.91, 0.19], [9.6, 1.04, 7.42], [7.2, 0.79, 2.9], [8.58, 8.35, 5.77], [6.6, 8.62, 0.13], [1.43, 3.58, 5.37], [0.07, 6.6, 8.61], [5.6, 10.15, 8.37], [4.17, 2.55, 1.07], [6.1, 9.44, 3.94], [2.75, 9.68, 3.87], [4.65, 10.22, 5.9], [0.38, 0.47, 5.54], [3.34, 9.52, 10.68], [0.76, 0.99, 8.64], [4.91, 7.33, 8.95], [1.18, 4.35, 2.26], [10.75, 7.27, 2.29], [8.14, 7.05, 8.55], [10.45, 4.94, 10.54], [2.73, 1.54, 6.19], [3.93, 4.74, 6.59], [2.6, 9.11, 8.13], [2.24, 3.23, 8.39], [8.43, 8.74, 2.5], [9.88, 2.85, 5.72], [10.82, 4.04, 7.83], [9.07, 5.62, 6.62], [7.39, 3.54, 5.04], [8.18, 3.42, 8.11], [7.35, 2.47, 0.75], [9.28, 7.78, 0.06], [5.65, 7.79, 6.08], [8.31, 6.0, 1.88], [9.26, 3.49, 2.43], [4.77, 8.74, 2.04], [7.98, 0.34, 5.59], [7.46, 6.41, 4.44], [5.75, 0.23, 0.75], [8.55, 10.61, 0.51], [5.54, 6.21, 0.69], [10.11, 0.19, 2.56], [2.28, 4.02, 10.82], [3.32, 6.82, 3.59], [3.91, 4.06, 4.14], [10.52, 9.07, 4.45], [3.18, 7.78, 6.08], [6.1, 4.06, 2.6], [5.88, 1.91, 6.33], [2.13, 1.16, 0.14], [10.84, 8.94, 7.39], [5.04, 3.65, 9.35], [7.66, 1.3, 9.3], [2.82, 6.89, 0.82], [1.19, 9.51, 1.87], [1.09, 6.25, 5.82], [0.02, 9.79, 10.15], [4.69, 1.38, 3.65], [1.79, 1.49, 3.0], [6.33, 5.27, 7.21], [3.57, 0.86, 8.88], [8.53, 9.83, 8.71], [7.69, 4.98, 10.08], [9.83, 5.51, 3.94]]}}, "density": {"method": "The volume that VASP's r²SCAN+rVV10 gave after the learned potential's quench.", "known_error": "It was 4% from the measured density (root mean square) in 45 oxide glasses and dense films.", "g_per_cm3": 8.41}, "thermal_conductivity": {"method": "Calculated by the harmonic theory of Allen and Feldman, in r²SCAN+rVV10 without spin, by our plane-wave PAW DFT code. That relaxed the cell's atoms again at its volume, to 0.003 eV/Å, and found its force constants by perturbation theory, at 500 eV and Γ. They were interpolated to 4×4×4 wavevectors, with the long-ranged forces of the Born charges. A mode's diffusivity sums its couplings to the others by the heat flux, and we gave that sum's delta function a Gaussian's standard deviation of 1.1 meV, which is four spacings of the lower half of the modes. The modes have Bose–Einstein statistics, and the structure is frozen at every temperature. Anharmonicity, the long free paths of sound waves, any electrons' heat and a film's interfaces are left out.", "known_error": "It usually reads low, and it failed its check on films. For about 55 bulk oxide glasses at room temperature, it gave a median 0.8 of the measured value, and 0.65 to 1.1 for eight in ten. About a quarter of those were measured as diffusivities, which we multiplied by our own heat capacities. For 19 oxide and nitride films the median was 0.8 too, but that range was 0.5 to 1.6, and it predicted the changes between one laboratory's films no better than assuming none. In–Zn and In–Ga–Zn oxides read 0.45 to 0.75, and no oxide of Hf or Zr could be checked. Other temperatures are nearly unchecked, and the cold values can be much lower still, as Si₃N₄'s was at 100 K.", "at_300_k_w_per_m_k": 0.801, "along_x_y_and_z_at_300_k_w_per_m_k": [0.811, 0.822, 0.771], "by_temperature_w_per_m_k": {"100 K": 0.397, "150 K": 0.548, "200 K": 0.661, "250 K": 0.743, "300 K": 0.801, "400 K": 0.874, "500 K": 0.914, "600 K": 0.938}}, "dielectric_response": {"method": "Perturbation theory in r²SCAN+rVV10 by our DFT code, on a shifted 2×2×2 mesh, with the ions' part from the harmonic modes at Γ. One soft mode can dominate that part in a cell.", "known_error": "These weren't themselves checked against measurements. In 356 oxide cells both constants were a median 2% above those of a method in VASP, whose static constant erred by about 25% against measured oxides. That one was 1.6 to 1.8 times too high for five of nine films with much La or Zr, and only 0.4 to 0.6 of the four highest measured constants, those of Nb₂O₅, SrTa₂O₆, LaLuO₃ and a bismuth borate.", "electronic_dielectric_constant": 4.11, "static_dielectric_constant": 17.3, "mean_born_charges_e": {"Hf": 4.89, "La": 4.19, "Mg": 2.2, "O": -2.44}}, "notes_on_the_results": {"remarks": ["1 of the 6 melts showed Bragg peaks at first, and ended amorphous only when cooled again, faster."]}, "run_times": ["r²SCAN+rVV10 relaxation, perturbation theory with a field and Allen–Feldman sums in our DFT code (101 atoms): 787 s on 16 vCPUs (AMD EPYC)."]}